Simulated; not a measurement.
{"formula": "Cs2K2Au2O", "space_group": "C2/m", "property": "effective masses", "method": {"name": "r²SCAN without spin–orbit coupling or phonons, as the bare bands' conductivity masses, averaged over each edge's carriers at 300 K", "program": "The DFT code and BoltzTraP2 26.3.1", "known_error": "We have no test on bands as narrow as its holes', whose masses depend strongly on the functional, and whose real carriers often hop as small polarons, while in our tests the electrons' masses of 12 semiconductors were 8% off HSE06's."}, "notes": ["A carrier's mass is the harmonic mean over directions.", "The distance to the next band is the least at one k-point, among the states within 0.1 eV of the edge.", "Spin–orbit coupling on its heavy atoms can change the masses markedly.", "Values are capped at 50 mₑ. A heavier mass is only rough, and the interpolation's noise can make it far too light.", "Coordinates of k are in the reciprocal axes of the conventional cell.", "The remaining notes are on the crystal's structure and ground state.", "In an intermetallic compound, boride, carbide or silicide of a transition metal, the gap in r²SCAN can be too wide as well as too narrow."], "values": {"electron_mass_mₑ": 0.47, "electron_masses_by_direction_mₑ": {"at 20° from c": 0.37, "at 20° from [101]": 0.47, "along b": 0.64}, "electron_density_of_states_mass_mₑ": 0.74, "effective_density_of_conduction_states_at_300_K_per_cm3": 1.6e+19, "conduction_bottom_at": "near k = (1.3, 0, −0.33)", "distance_to_the_next_conduction_band_eV": 0.9, "hole_mass_mₑ": 6.3, "hole_masses_by_direction_mₑ": {"along b": 2.5, "along c": 13, "normal to the bc plane": "over 50"}, "hole_density_of_states_mass_mₑ": 9.4, "effective_density_of_valence_states_at_300_K_per_cm3": 7.2e+20, "valence_top_at": "zone-boundary point k = (0.5, 0.5, 0)", "distance_to_the_next_valence_band_eV": 0.02}, "structure": {"cell": {"a": 16.402, "b": 4.462, "c": 7.611, "beta": 117.46}, "sites": [["Cs", "4i", 0.496, 0, 0.7451], ["K", "4i", 0.1742, 0, 0.1622], ["Au", "4i", 0.1628, 0, 0.6684], ["O", "2a", 0, 0, 0]], "relaxed_in": "r²SCAN", "starting_structure": "a calculated one from the Alexandria database"}, "ground_state": {"method": "r²SCAN", "program": "dft", "energy_above_hull_meV_per_atom": 65, "magnetic_order": "none"}, "notes_on_the_results": {"notes": ["Holes, whose edge lies at the zone-boundary point k = (0.5, 0.5, 0): 2.48 mₑ along b, 13.2 along c and 1000 normal to the bc plane, with a harmonic mean of 6.26. Their density-of-states mass, with all bands and valleys, is 9.37 mₑ. At the edge's own wavevector, the next band lies 0.26 eV lower. Among the states within 0.1 eV of the edge, that vertical distance falls to about 0.02 eV."]}, "run_times": {"this_property": ["r²SCAN single point with band energies, 2 runs (7 atoms, 45 k-points): 11 s (bands at 2 k-points) and 25 s (bands at 70 k-points) on 4 vCPUs (Intel Xeon).", "r²SCAN single point with band energies, 4 runs (7 atoms, 45 k-points): from 6 s to 14 s (both of those: bands at 320 k-points) on 16 vCPUs, summing to 39 s.", "BoltzTraP2, band interpolation and Boltzmann transport (7 atoms, 4 bands, 577 irreducible k-points): 6 s on 4 vCPUs (Intel Xeon).", "Together these used 13 vCPU-minutes."]}}